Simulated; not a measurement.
{"formula": "Rh8In", "space_group": "I4/mmm", "property": "Bader charges", "method": {"name": "r²SCAN, with Bader's analysis of the density", "program": "our DFT code", "known_error": "In our tests on over 100 crystals, our DFT code's and VASP's mean charges of an element differed by 0.01 e in the median, and by about 0.3 e at most, in perchlorates, where our DFT code's match a calculation with all the electrons."}, "notes": ["Sites are numbered by element in the order of the structure's list, and are given only where an element's atoms differ by 0.05 e or more.", "A Bader charge is not an oxidation state: in a salt it's usually smaller, and in an alloy it also counts how the atoms share the space.", "Our own script averages the atoms' charges, and gives any maximum of the density on a bond between two like atoms of a non-metal or metalloid to those atoms.", "Electrons between the atoms, as in an electride, count as an atom's unless the density has a maximum there."], "caution": "The crystal's structure or ground state is in some doubt; see the notes after the results.", "values": {"mean_charges_e": {"Rh": -0.1, "In": 0.77}, "charges_of_unlike_sites_e": {"Rh1": -0.12, "Rh2": -0.07}, "mean_basin_volumes_Å3": {"Rh": 14.5, "In": 13.6}}, "structure": {"cell": {"a": 8.203, "c": 3.856}, "sites": [["Rh", "8h", 0.3273, 0.3273, 0], ["Rh", "8i", 0.3376, 0, 0], ["In", "2a", 0, 0, 0]], "relaxed_in": "r²SCAN", "starting_structure": "a calculated one from the Open Quantum Materials Database"}, "ground_state": {"method": "r²SCAN", "program": "our DFT code", "energy_above_hull_meV_per_atom": 67, "magnetic_order": "ferromagnetic"}, "notes_on_the_results": {"notes": ["The remaining notes are on the crystal's structure and ground state.", "DFT often gives a metal weak moments that the real one lacks, so this one's may not be real.", "The ground state leaves out spin–orbit coupling, which is strong on Rh, and can change or remove the moments, and with them the order and any gap."]}, "run_times": {"this_property": ["Our DFT code, r²SCAN single point with Bader charges (9 atoms, 648 k-points, spin-polarised): 2.1 min on 4 vCPUs (Intel Xeon)."]}}